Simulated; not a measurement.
{"formula": "RbAgSnCl6", "space_group": "P-31c", "property": "orbital make-up of the electronic states", "method": {"name": "r²SCAN+rVV10, with Löwdin's projections of the states", "program": "our DFT code", "known_error": "In our tests on 61 crystals, our DFT code and VASP agreed within 0.05 eV on a centre and 1 point on a share nine times in ten, but another choice of orbitals often changes a share by 10 to 60% of itself, and typically moves a centre by 0.1 eV, or by 0.3 for an early metal's d and 0.7 for a metal's p."}, "notes": ["Our DFT code projects the states on free atoms' orbitals, made orthogonal by Löwdin's method, and our own script averages over energy, so counts and shares are approximate.", "A shell's centre is the mean energy of the middle 80% of its filled states, over all its element's atoms, and its marks are the means around their 10% and 90% points. Its count includes its share of the bonds, so a formally empty shell has one too.", "Energies are from the valence-band top, and states are counted down to −12 eV, or −17 for Rb 4p, Sn 5s, Sn 5p and Cl 3p. A shell may have gaps between its marks, so its centre is a mean and needn't be a level. Weight in a distant band can pull a mark far out, and the centre too.", "The shares of the highest filled and the lowest empty state are means over any states that are degenerate with them. Those within 0.3 eV can differ, since a flatter band nearby can outweigh that state.", "The rest of the states lies in shells that aren't named, such as most elements' outer s, or in no orbital, as between the atoms. Most metals' empty p shells aren't projected on, so their neighbours' counts and shares take in part of that weight.", "These states are calculated without spin–orbit coupling, which would split Rb 4p and Sn 5p.", "The remaining notes are on the crystal's structure and ground state.", "r²SCAN+rVV10 puts Cu's and Ag's filled d levels too high, so such a compound's gap is typically 1 to 2 eV too narrow, and can close."], "structure": {"cell": {"a": 6.805, "c": 13.794}, "sites": [["Rb", "2b", 0, 0, 0], ["Ag", "2c", "1/3", "2/3", 0.25], ["Sn", "2d", "2/3", "1/3", 0.25], ["Cl", "12i", 0.0312, 0.3837, 0.6464]], "relaxed_in": "r²SCAN+rVV10", "starting_structure": "a calculated one from the Alexandria database"}, "values": {"filled_shells": {"Rb 4p": {"electrons_per_atom": 6.0, "centre_eV": -9.54, "lower_mark_eV": -9.6, "upper_mark_eV": -9.5}, "Ag 4d": {"electrons_per_atom": 9.9, "centre_eV": -1.39, "lower_mark_eV": -3.0, "upper_mark_eV": -0.1}, "Sn 5s": {"electrons_per_atom": 1.1, "centre_eV": -8.79, "lower_mark_eV": -15.7, "upper_mark_eV": -7.1}, "Sn 5p": {"electrons_per_atom": 1.7, "centre_eV": null, "lower_mark_eV": null, "upper_mark_eV": -4.1}, "Cl 3p": {"electrons_per_atom": 5.5, "centre_eV": -2.55, "lower_mark_eV": -4.5, "upper_mark_eV": -1.1}}, "shares_within_0.3_eV_of_the_valence_band_top_percent": {"Ag 4d": 54, "Cl 3p": 44, "the rest": 1}, "shares_within_0.3_eV_of_the_conduction_band_bottom_percent": {"Cl 3p": 48, "Sn 5s": 42, "Ag 4d": 1, "the rest": 9}, "shares_of_the_highest_filled_state_percent": {"Ag 4d": 53, "Cl 3p": 46, "the rest": 1}, "shares_of_the_lowest_empty_state_percent": {"Cl 3p": 40, "Sn 5s": 37, "Ag 4d": 1, "the rest": 23}}, "ground_state": {"method": "r²SCAN+rVV10", "program": "our DFT code", "energy_above_hull_meV_per_atom": 50, "magnetic_order": "none"}, "notes_on_the_results": {"notes": ["Part of Sn 5p lies far down, among the s bands, which pull its lower mark down to −15.0 eV, and can pull its centre too, which comes out at −7.92 eV, so neither is given as a value.", "The highest energy at which Rb 4p holds most of the states is −9.50 eV, and the next band begins 2.20 eV above that."]}, "run_times": {"this_property": ["Our DFT code, r²SCAN+rVV10 single point with density of states (18 atoms, 75 k-points, 400-point k-mesh for the density of states): 35 s on 16 vCPUs (Intel Xeon)."]}}